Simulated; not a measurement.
{"formula": "HgC4N2H4Cl2", "space_group": "C2/m", "property": "relaxed structure and formation energy", "method": {"name": "r²SCAN+rVV10", "program": "dft", "known_error": "On molecular and organic crystals with hydrogen in our tests, none with a Hubbard U, it put 14 formation energies 0.1 eV per atom below their measured enthalpies, and made volumes 5% too small, on average. Its competing phases and elements may have used any of our builds. Put on one zero, their energies agreed within 0.13 meV per atom in nine of ten, but about one magnetic run in fifty ended in another state."}, "notes": ["The values with spin–orbit coupling rest on a further run, with no atom moved. All the others leave it out.", "The hull is built from a list of measured and predicted phases of these elements, in the same method. Most of those were relaxed by a learned potential and then loosely by DFT, which in a few left the potential's cell as it was.", "The formation energy leaves out zero-point energy, which matters with so much hydrogen.", "An organic compound can lie far above the hull and still keep, since its bonds change only over high barriers.", "The gap in r²SCAN+rVV10 is typically 20 to 30% too narrow, by our tests."], "caution": "Some of these results are doubtful; see the notes after them.", "values": {"formation_energy_eV_per_atom": -0.184, "energy_above_hull_meV_per_atom": 259, "cohesive_energy_eV_per_atom": 4.27, "band_gap_eV": 2.42, "gap_is_direct": false, "least_direct_gap_eV": 2.65, "density_g_per_cm3": 3.5, "volume_Å3_per_atom": 12.85, "magnetic_order": "none", "formation_energy_with_spin_orbit_eV_per_atom": -0.182, "band_gap_with_spin_orbit_eV": 2.38, "least_direct_gap_with_spin_orbit_eV": 2.6, "dimensions_of_bonding": 2, "is_polar": false, "nearest_neighbours_Å": {"C–H": 1.08, "C–N": 1.33, "Hg–N": 2.41, "Hg–Cl": 2.68}, "neighbours": {"Hg": "2 N at 2.41 Å (180° apart) and 4 Cl at 2.68 Å [HgN₂Cl₄ octahedron]", "C": "1 H at 1.08 Å, 1 N at 1.33 Å and 1 C at 1.39 Å (N–C–C 121°)", "N": "2 C at 1.33 Å (119° apart) and 1 Hg at 2.41 Å", "H": "1 C at 1.08 Å", "Cl": "2 Hg at 2.68 Å (90° apart)"}, "shortest_distances_of_other_pairs_Å": {"Hg–Hg": 3.79}, "lowest_mixture_of_other_formulas": [{"formula": "NH4Cl", "space_group": "P-43m", "share_of_atoms": 0.462, "formation_energy_eV_per_atom": -0.706, "structure_is_from": "the Materials Project"}, {"formula": "C", "share_of_atoms": 0.308}, {"formula": "HgCl", "space_group": "I4/mmm", "share_of_atoms": 0.154, "formation_energy_eV_per_atom": -0.738, "structure_is_from": "the Materials Project"}, {"formula": "N2", "space_group": "P4_2/mnm", "share_of_atoms": 0.077, "formation_energy_eV_per_atom": -0.047, "structure_is_from": "the Materials Project"}], "energy_above_that_mixture_meV_per_atom": 259}, "measured": ["Measured at an unlisted temperature: a = 11.897 Å, b = 7.783 Å, c = 3.840 Å and β = 90.99° (Nockemann and Meyer, Acta Crystallographica E, 2004; COD 2203719). The relaxed volume is 6.0% smaller. In the measured cell, the relaxed fractional coordinates put every atom within 0.18 Å of its measured place.", "Measured: volume 13.67 Å³/atom (293 K, diffraction)."], "structure": {"cell": {"a": 11.702, "b": 7.568, "c": 3.786, "beta": 94.99}, "sites": [["Hg", "2a", 0, 0, 0], ["C", "8j", 0.0904, 0.4083, 0.9047], ["N", "4g", 0, 0.3185, 0], ["H", "8j", 0.1629, 0.3335, 0.8249], ["Cl", "4i", 0.1631, 0, 0.5436]], "relaxed_in": "r²SCAN+rVV10", "before_relaxation": {"source": "a measured one from the Crystallography Open Database", "space_group": "C2/m", "cell": {"a": 11.897, "b": 7.783, "c": 3.84, "beta": 90.99}, "sites": [["Hg", "2a", 0, 0, 0], ["C", "8j", 0.09, 0.4098, 0.9042], ["N", "4g", 0, 0.3224, 0], ["H", "8j", 0.154, 0.3509, 0.8362], ["Cl", "4i", 0.1556, 0, 0.5698]]}}, "notes_on_the_results": {"notes": ["DFT reaches this structure both by itself and after a learned potential has taken the relaxation's first steps. No distortion of lower symmetry was looked for, except any that an order of spins or orbitals brings, so the crystal may be unstable against one.", "Its volume ends 6% smaller than in the measured structure from which it began. The calculation leaves out thermal and zero-point expansion.", "Through its 2 N and 4 Cl, Hg shares edges with 2 Hg. That count leaves out C.", "The strongest bonds, judged by their lengths, form layers, and the shortest contact between those is H–H at 2.65 Å. Between atoms other than H it is C–Cl at 3.48 Å.", "The formation energy is relative to solid Hg, graphite, N₂ molecules, H₂ molecules and Cl₂ molecules.", "Learned potentials relaxed some other structures of this formula and put them higher, and DFT didn't calculate them, so one may still be lower.", "No moments survive from a start with parallel spins.", "The band gap is indirect, from Γ to the zone-boundary point k = (1, 0, −0.5). The least direct gap lies at the zone-boundary point k = (1, 0, −0.5). Here k is in the reciprocal axes of the conventional cell."]}, "run_times": {"relaxation_and_ground_state": ["r²SCAN+rVV10 single point, 3 runs (13 atoms): from 7 s (40 k-points) to 10 s (48 k-points, spin-polarised) on 4 vCPUs (AMD EPYC), summing to 26 s.", "r²SCAN+rVV10 relaxation, 2 runs (13 atoms): 9 s (48 k-points, 11 steps) and 9 s (240 k-points, 2 steps) on 16 vCPUs (AMD EPYC).", "r²SCAN+rVV10 relaxation, 2 runs (13 atoms): 10 s (40 k-points, 5 steps) and 14 s (32 k-points, 8 steps) on 4 vCPUs (AMD EPYC).", "r²SCAN+rVV10 single point with band energies (13 atoms, 54 k-points, bands at 118 k-points): 6 s on 16 vCPUs (AMD EPYC).", "r²SCAN+rVV10 single point with band energies, 2 runs (13 atoms, 54 k-points): 7 s (bands at 22 k-points) and 7 s (bands at 15 k-points) on 4 vCPUs (AMD EPYC).", "r²SCAN+rVV10+SOC single point with band energies (13 atoms, 40 k-points, bands at 11 k-points): 7 s on 16 vCPUs (AMD EPYC).", "Together these used 13 vCPU-minutes."]}}